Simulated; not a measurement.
{"formula": "InGeSe", "space_group": "R-3m", "property": "Seebeck coefficient against doping and temperature", "of": {"carriers": "holes"}, "method": {"name": "Boltzmann equation at a constant relaxation time, on HSE06's bands with spin–orbit coupling, as our own script fitted them to its levels and r²SCAN's", "program": "The DFT code and BoltzTraP2 26.3.1", "known_error": "In our tests on 16 doped crystals with gaps under 1 eV in r²SCAN, it missed 66 measured coefficients by 20 μV/K in the median, and nine in ten by under 70. Our checks add no k-points between the lines that a note describes, so a value can occasionally be off by several times what they show, above all where many bands cross near an edge, as in a supercell."}, "notes": ["Each mass is that of one parabolic band with as many holes and the same conductivity or Seebeck coefficient. Those are of the holes alone, and count the undoped crystal's own among them.", "The values without an axis are for grains of all orientations side by side.", "While one sign of carrier conducts, the coefficient depends on how the relaxation time changes with energy, and not on its length. The second set of values has scattering in proportion to the density of states, which in doped crystals missed measurements by more, nearly always falling short, and sometimes had the wrong sign.", "The highest power factor is sought among the dopings of 10¹⁷ to 10²¹ per cm³ that give the coefficient the carriers' own sign, and leave the Fermi level within 0.5 eV of the gap.", "Doping only moves the Fermi level in the static crystal's bands, which is crude at 10²¹ per cm³. Phonon drag and polarons are left out, and whether the crystal can be so doped or so heated isn't calculated."], "caution": "Some of these results are doubtful; see the notes after them.", "structure": {"cell": {"a": 4.016, "c": 35.146}, "sites": [["In", "6c", 0, 0, 0.2529], ["Ge", "6c", 0, 0, 0.1784], ["Se", "6c", 0, 0, 0.3779]], "relaxed_in": "r²SCAN+rVV10", "starting_structure": "a calculated one from the Alexandria database"}, "values": {"net_doping_per_cm3": [1e+18, 1e+19, 1e+20, 1e+21], "seebeck_coefficient_microvolt_per_K": {"300 K": [377, 192, 62, null], "600 K": [476, 282, 116, null], "900 K": [478, 339, 161, null]}, "seebeck_coefficient_with_scattering_by_density_of_states_microvolt_per_K": {"300 K": [316, 137, 27, null], "600 K": [410, 220, 65, null], "900 K": [45, 266, 99, null]}, "seebeck_coefficient_by_axis_microvolt_per_K": {"a": {"300 K": [392, 208, 78, null], "600 K": [503, 310, 145, null], "900 K": [394, 379, 204, null]}, "c": {"300 K": [375, 190, 58, null], "600 K": [470, 276, 109, null], "900 K": [501, 329, 148, null]}}, "conductivity_over_relaxation_time_1e18_per_ohm_m_s": {"300 K": [0.13, 1.2, 8.9, null], "600 K": [0.1, 1.0, 8.3, null], "900 K": [0.093, 0.86, 7.5, null]}, "conductivity_over_relaxation_time_by_axis_1e18_per_ohm_m_s": {"a": {"300 K": [0.026, 0.25, 2.4, null], "600 K": [0.025, 0.25, 2.4, null], "900 K": [0.029, 0.25, 2.5, null]}, "c": {"300 K": [0.33, 3.1, 22, null], "600 K": [0.26, 2.5, 20, null], "900 K": [0.22, 2.1, 18, null]}}, "undoped_seebeck_coefficient_microvolt_per_K": {"600 K": -290, "900 K": -201}, "undoped_seebeck_coefficient_with_scattering_by_density_of_states_microvolt_per_K": {"600 K": -595, "900 K": -401}, "undoped_seebeck_coefficient_by_axis_microvolt_per_K": {"a": {"600 K": -571, "900 K": -396}, "c": {"600 K": 28, "900 K": 33}}, "undoped_conductivity_over_relaxation_time_1e18_per_ohm_m_s": {"600 K": 0.0025, "900 K": 0.045}, "undoped_conductivity_over_relaxation_time_by_axis_1e18_per_ohm_m_s": {"a": {"600 K": 0.002, "900 K": 0.037}, "c": {"600 K": 0.0036, "900 K": 0.061}}, "undoped_carriers_of_each_sign_per_cm3": {"600 K": 6200000000000000.0, "900 K": 1.3e+17}, "fermi_level_below_the_valence_band_top_eV": {"300 K": [-0.05, 0.02, 0.15, null], "600 K": [-0.16, -0.03, 0.14, null], "900 K": [-0.3, -0.11, 0.1, null]}, "conductivity_mass_in_electron_masses": {"300 K": [0.22, 0.24, 0.32, null], "600 K": [0.28, 0.28, 0.34, null], "900 K": [0.32, 0.33, 0.38, null]}, "seebeck_mass_in_electron_masses": {"300 K": [0.4, 0.42, 0.45, null], "600 K": [0.44, 0.44, 0.47, null], "900 K": [0.46, 0.46, 0.48, null]}, "highest_power_factor_over_relaxation_time_1e10_W_per_m_K2_s": {"300 K": 4.7, "600 K": 12, "900 K": 19}, "doping_at_that_power_factor_per_cm3": {"300 K": 2e+19, "600 K": 6e+19, "900 K": 1e+20}, "seebeck_coefficient_at_that_power_factor_microvolt_per_K": {"300 K": 142, "600 K": 149, "900 K": 150}, "gap_of_these_bands_eV": 0.71}, "ground_state": {"method": "r²SCAN+rVV10", "program": "dft", "energy_above_hull_meV_per_atom": 6, "magnetic_order": "none"}, "notes_on_the_results": {"notes": ["The bands are r²SCAN's, corrected by a fit to HSE06's own levels at 50 k-points. Near the edges the fit misses a point that is left out of it by about 2 meV, on average.", "The bands have a gap of 0.71 eV, against a gap of 0.41 eV in r²SCAN with spin–orbit coupling. HSE06 was made self-consistent on a thin k-mesh, which can widen a narrow gap by about 0.05 eV.", "Within 0.3 eV of their top, the valence bands have maxima at the zone-boundary point k = (0, 0, 1.5) (one valley). Here k is in the reciprocal axes of the conventional cell. Valleys with a barrier of under 15 meV between them count as one. Where two bands cross, the interpolation can make the crossing look like a valley.", "The sums count the calculated bands' states within 1.2 eV of the band edges, with BoltzTraP2's limit on the Fermi function's argument (fd._FD_XMAX) set to 60. For the second set, our script finds the mean squared velocity at each energy in bins of 0.005 meV, on up to eight randomly shifted k-meshes.", "BoltzTraP2 interpolated the bands from 674 k-points that symmetry leaves distinct, and misses further points near the edges by about 1 meV. The crystal's lattice planes lie up to 11.7 Å apart, so each k-point near a band edge was put on a line of 16 across the zone, at right angles to those planes. As a check, the sums were repeated with lines of half as many, and with a Fourier series that is smoother from one line to the next, each time with other random shifts. That changes the given tables of Seebeck coefficients and conductivities by 5% or less, with a coefficient's size taken as at least 86 μV/K and at most 500.", "The undoped crystal's own electrons and holes change the coefficient by 10 μV/K or more up to 10¹⁸ per cm³ at 900 K, and the second set's often at heavier doping and lower temperature too. Those values hang on the gap, and on giving electrons and holes the same relaxation time.", "The undoped values hang on the gap, and the coefficient above all on the assumption that electrons and holes have the same relaxation time. At 600 K they hold only for a perfect crystal, since a real one's defects can outnumber so few carriers. At 300 K so few carriers cross the gap that they aren't given.", "A null Seebeck coefficient at one doping is where the Fermi level would lie over 0.5 eV beyond the gap, which wasn't calculated.", "The remaining notes are on the crystal's structure and ground state.", "In r²SCAN+rVV10, a gap as narrow as this crystal's is often half the real one, or less."]}, "run_times": {"this_property": ["r²SCAN single point, 2 runs (6 atoms): 4 s (100 k-points) and 13 s (338 k-points) on 4 vCPUs.", "r²SCAN single point with band energies, 2 runs (6 atoms, 169 k-points): 7 s (bands at 3 k-points) and 8 s (bands at 88 k-points) on 4 vCPUs (Intel Xeon).", "r²SCAN+SOC single point with band energies, 8 runs (6 atoms, 98 k-points): from 8 s (bands at 26 k-points) to 36 s (bands at 130 k-points) on 16 vCPUs, summing to 3.0 min.", "r²SCAN+SOC single point with band energies, 4 runs (6 atoms, 98 k-points): from 11 s (bands at 5 k-points) to 23 s (bands at 20 k-points) on 4 vCPUs (AMD EPYC), summing to 66 s.", "Gaussian-process model of a hybrid's correction to the bands, 3 runs: 1 to 2 s each on 4 vCPUs (Intel Xeon), summing to 4 s.", "HSE06+SOC single point with band energies, 2 runs (6 atoms, 25 k-points, light settings): 57 s (bands at 20 k-points) and 1.7 min (bands at 25 k-points) on 16 vCPUs (AMD EPYC).", "BoltzTraP2, band interpolation and Boltzmann transport, 3 runs (6 atoms, 5 bands): from 19 s to 39 s (both of those: 674 irreducible k-points) on 4 vCPUs (AMD EPYC), summing to 85 s.", "BoltzTraP2, band interpolation and search for valleys (6 atoms, 5 bands, 159 irreducible k-points): 13 s on 4 vCPUs (AMD EPYC).", "Together these used 1.7 vCPU-hours."]}}